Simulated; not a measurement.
{"formula": "CsCrP2Se2S5", "space_group": "C2", "property": "magnetic ordering temperature, exchange couplings and magnons", "method": {"name": "r²SCAN+rVV10 fit to collinear orders' energies, with a classical Monte Carlo", "program": "The DFT code and UppASD 6.0.2", "known_error": "On insulators in our tests, it came within a quarter of the measured ordering temperature for 8 of 17, and was mostly too high."}, "notes": ["The couplings are from the energies of collinear orders, with the relaxed crystal held. 10 runs were made, in cells of up to 22 atoms. The k-meshes have 18 to 24 points.", "The Curie–Weiss temperature is much rougher than an ordering temperature, and can have the wrong sign where couplings compete.", "A coupling's neighbours are the number of such pairs that an atom of its first site has, on average.", "With the same couplings, quantum spins S would have mean-field and Curie–Weiss temperatures (S + 1)/S times as large as these classical ones.", "For Cr, Mn, Fe and Ni, r²SCAN's couplings are about 1.2 to 2.2 times too strong (judging by Alaei et al., arXiv:2504.15764). Classical spins order too low, which partly hides that in the temperature.", "The remaining notes are on the crystal's structure and ground state.", "Without a U, the gap in r²SCAN+rVV10 of a compound with moments on an open d shell can be several times too narrow.", "r²SCAN+rVV10 can choose the wrong magnetic order, or give one to a crystal that really has none."], "caution": "Some of these results are doubtful; see the notes after them.", "values": {"neel_temperature_K": 6.2, "mean_field_temperature_K": 18, "curie_weiss_temperature_K": -25, "model_keeps_the_order": true, "magnon_bandwidth_meV": 3.8, "fastest_magnon_speed_km_per_s": 2.8, "mean_spins_with_what_they_induce_μB": {"Cr": 3.0}, "chief_couplings": [{"pair": "Cr–Cr", "distance_Å": 6.54, "neighbours": 4, "spins": "opposed", "J_meV": -1.41}, {"pair": "Cr–Cr", "distance_Å": 8.76, "neighbours": 2, "spins": "parallel", "J_meV": -0.46}]}, "structure": {"cell": {"a": 8.761, "b": 9.71, "c": 6.742, "beta": 97.43}, "sites": [["Cs", "2a", 0, 0, 0], ["Cr", "2b", 0, 0.604, 0.5], ["P", "4c", 0.1984, 0.259, 0.5752], ["Se", "4c", 0.1572, 0.6297, 0.2119], ["S", "2b", 0, 0.13, 0.5], ["S", "4c", 0.1411, 0.4329, 0.7112], ["S", "4c", 0.1817, 0.7735, 0.6608]], "relaxed_in": "r²SCAN+rVV10", "starting_structure": "a calculated one from the Open Quantum Materials Database"}, "ground_state": {"method": "r²SCAN+rVV10", "program": "dft", "energy_above_hull_meV_per_atom": 3, "magnetic_order": "antiferromagnetic"}, "notes_on_the_results": {"notes": ["They are fitted to E = −Σ J e·e over pairs of unit vectors, so a positive J favours parallel spins. There are 4 couplings, out to 9.0 Å, which take in those of longer bonds. Of the couplings, 2 are too small to tell from none, and taken as none. The fit misses the energies by 0.12 meV per spin, where those energies span 5.8 meV per spin. So large a misfit could hide weak couplings that matter, so the results are rough.", "All of one atom's couplings add up to: Cr +4.72 meV. In such a sum each counts as positive where it favours this order. In the model, parallel spins lie 5.6 meV per spin above this order, with the structure held.", "In the model this order is stable against every small turn, so no spiral, canting or other order lies lower.", "In one direction its order has next to no stiffness, since its layers or chains are hardly coupled or since couplings cancel, and a lone layer or chain of such spins never quite orders. So the Monte Carlo's figure is only an estimate: the temperature at which the order spreads across the finite sample that was simulated, or across one of its layers. Whether and where the real crystal orders would depend on its anisotropy and on quantum fluctuations, which are left out.", "The magnons are from linear spin-wave theory without anisotropy. The long waves' speed in the slowest direction couldn't be settled."]}, "run_times": {"this_property": ["r²SCAN+rVV10 single point, 10 runs (22 atoms, spin-polarised): from 9 s to 31 s (both of those: 18 k-points) on 16 vCPUs, summing to 3.0 min.", "UppASD, classical Heisenberg Monte Carlo temperature scan with the model's ground state and spin waves (2 spins and 6 couplings per cell, supercells of some thousands of spins): 40 s on 16 vCPUs (AMD EPYC).", "Together these used 58 vCPU-minutes."]}}